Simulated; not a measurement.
{"formula": "Ag2TeS3", "space_group": "Cmc2_1", "property": "band gap under pressure", "method": {"name": "r²SCAN+rVV10, from cells of slightly less and more volume with the shape and atoms relaxed, at 0 K", "program": "dft", "known_error": "In our tests of r²SCAN on nine mostly stiff crystals without moments, the gap's dE/d ln V was on average 1.0 eV from the measured one and its dE/dP 7 meV per GPa, though a soft crystal's error per GPa can be many times that."}, "notes": ["The slopes leave out spin–orbit coupling, which can change them.", "The remaining notes are on the crystal's structure and ground state.", "r²SCAN+rVV10 puts Cu's and Ag's filled d levels too high, so such a compound's gap is typically 0.6 to 1.1 eV too narrow, and can close."], "caution": "Some of these results are doubtful; see the notes after them.", "values": {"gap_slope_with_pressure_meV_per_GPa": -23.7, "gap_slope_with_log_volume_eV": 0.7, "least_direct_gap_slope_with_log_volume_eV": -1.89, "hydrostatic_bulk_modulus_GPa": 29.6}, "structure": {"cell": {"a": 11.06, "b": 8.575, "c": 6.36}, "sites": [["Ag", "8b", 0.1581, 0.1452, 0], ["Te", "4a", 0, 0.2896, 0.4658], ["S", "4a", 0, 0.3168, 0.838], ["S", "8b", 0.1772, 0.1384, 0.4011]], "relaxed_in": "r²SCAN+rVV10", "starting_structure": "a calculated one from the Alexandria database"}, "ground_state": {"method": "r²SCAN+rVV10", "program": "dft", "energy_above_hull_meV_per_atom": 56, "band_gap_eV": 1.63, "band_gap_with_spin_orbit_eV": 1.57, "magnetic_order": "none"}, "notes_on_the_results": {"notes": ["With 2% less and more volume (steps of 0.02 in ln V), and the shape and atoms relaxed, the pressure changes by +0.61 and −0.58 GPa, which is a bulk modulus of 29.6 GPa. Each 1% of volume changes a by 0.54%, b by −0.06% and c by 0.52%.", "The r²SCAN+rVV10 gap changes by −15 meV when squeezed and by +13 meV when stretched, so dE/d ln V is 0.70 eV and dE/dP is −23.7 meV per GPa.", "The least direct gap changes by +41 meV when squeezed and by −34 meV when stretched, so its dE/d ln V is −1.89 eV and its dE/dP is 63.9 meV per GPa.", "In this method a strain lowers the structure's energy, so it is mechanically unstable, and these results are for it with its symmetry kept.", "A slope of under 1 eV in the volume is within the method's error, so even its sign is unsure.", "The remaining notes are on the crystal's structure and ground state.", "The crystal lies 56 meV per atom above another structure of this formula, a measured one (COD 1509712) in space group Cc."]}, "run_times": {"this_property": ["r²SCAN+rVV10 relaxation in a fixed cell, 8 runs (12 atoms, 144 k-points): from 16 s (3 steps) to 34 s (7 steps) on 16 vCPUs (AMD EPYC), summing to 2.8 min.", "r²SCAN+rVV10 single point with band energies, 3 runs (12 atoms, 36 k-points, bands at 44 k-points): 10 to 13 s each on 16 vCPUs (AMD EPYC), summing to 36 s.", "Together these used 55 vCPU-minutes."]}}